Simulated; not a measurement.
{"formula": "La3BeCrS7", "space_group": "P6_3", "property": "band gap", "method": {"name": "HSE06, without phonons or spin–orbit coupling", "program": "dft", "known_error": "In our tests on 44 magnetic insulators of 3d metals, HSE06 missed the measured gap, mostly an edge of absorption, by 0.7 eV on average, and was usually too wide."}, "notes": ["HSE06's band edges were sought on its k-mesh, at points where the ground state's bands lie at or near their edges, and where its own levels pointed to a narrower gap. So a place that symmetry doesn't fix is usually taken from those bands, and is only rough.", "HSE06 can open a false gap in a magnetic chalcogenide, pnictide or intermetallic compound of V, Cr, Fe, Co or Ni that is really a metal, or make a real gap far too wide: in one of our tests three times the measured one.", "Coordinates of k are in the reciprocal axes of the conventional cell.", "The remaining notes are on the crystal's structure and ground state.", "r²SCAN can choose the wrong magnetic order, or give one to a crystal that really has none."], "values": {"band_gap_eV": 2.16, "gap_type": "indirect, but nearly direct", "valence_top_at": "Γ", "conduction_bottom_at": "near k = (0, 0, 0.06)", "least_direct_gap_eV": 2.18, "least_direct_gap_at": "Γ"}, "structure": {"cell": {"a": 10.161, "c": 6.004}, "sites": [["La", "6c", 0.1422, 0.3907, 0], ["Be", "2b", "1/3", "2/3", 0.4135], ["Cr", "2a", 0, 0, 0.3019], ["S", "2b", "1/3", "2/3", 0.7632], ["S", "6c", 0.0794, 0.2153, 0.5557], ["S", "6c", 0.1117, 0.5914, 0.2857]], "relaxed_in": "r²SCAN", "starting_structure": "a calculated one from the Materials Project"}, "ground_state": {"method": "r²SCAN", "program": "dft", "energy_above_hull_meV_per_atom": 25, "band_gap_eV": 1.53, "magnetic_order": "antiferromagnetic"}, "notes_on_the_results": {"notes": ["At their nearest, the two edges' k-points lie 0.06 Å⁻¹ apart."]}, "run_times": {"this_property": ["HSE06 single point with band energies (24 atoms, 16 k-points, bands at 1 k-point, spin-polarised): 74 s on 16 vCPUs (AMD EPYC)."]}}